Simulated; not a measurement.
{"molecule": "AlCl2(NHtBu)", "what": "The cross section and rate for the ionisation of (tert-butylamido)dichloroaluminium by electrons, with its polarisability, in the gas", "formula": "C4H10AlCl2N", "ligands": {"NHtBu": "tert-butylamido"}, "about": "Each species is calculated as one molecule in vacuum, in its lowest form found. Molecules are chosen to fill series, and some have never been made.", "series": ["The ions of MCl2(NHtBu), in the gas", "The ions of Al(NHtBu)X2, in the gas", "The ions of AlCl2X, in the gas"], "method": {"structure": "The lowest form found of the neutral, a singlet, from starts that the learned potential OrbMol-v2 proposed. It was relaxed in ωB97X-D3(BJ), in PySCF.", "cross_section": "The binary-encounter-Bethe (BEB) model of Kim and Rudd (Phys. Rev. A 50, 3954), a formula with no fitted constant, on the binding and kinetic energies of Hartree–Fock orbitals from PySCF 2.15.1. Those are in def2-TZVP. The level with the largest share (99%) of the orbital that ωB97X-D3(BJ)'s ion lacks is moved to ωB97M-V's vertical ionisation energy, as is any that lies above that, and the others keep Hartree–Fock's energies, which are often too deep. The rates depend strongly on those levels, so they're rougher than the peak. It's the total over all the ions that a collision gives, but leaves out excitation followed by autoionisation. Orbitals of like energies are listed together. Atoms beyond Ne have that basis uncontracted, and SBKJC core potentials, after Huo and Kim (Chem. Phys. Lett. 319, 576). Ionisation from those cores is left out.", "on_G₀W₀'s_levels": "The same sum, on ωB97X-D3(BJ)'s orbitals in that basis, with their binding energies from PySCF's G₀W₀ (density-fitted, by analytic continuation), and with no level moved. Each estimates a band of the photoelectron spectrum, without spin–orbit coupling, though beyond about 20 eV a real band often breaks up into satellites. Levels that DFT puts deeper than 40 eV only keep DFT's energies, and are marked so. A level's make-up is Löwdin's, in the free atoms' orbitals.", "dipole_and_polarisability": "ωB97M-V without its VV10 term, in PySCF, with all electrons in x2c-TZVPPall and diffuse functions. The polarisability is the electronic part alone, from the dipole in small static fields."}, "checks_against_measurements": ["On 13 measured peak cross sections of main-group molecules (etchants, CO2 and halides of Si, Ga, Ge and Sn), BEB on Hartree–Fock's levels is off by a mean of 1.54 Å² (20.6%), and it misses the limits that were set beforehand (20% in values, 50% in their differences, and 85% of those with the right sign). Its mean signed error is -9.8%, and its largest is 3.71 Å². Its differences between related molecules are 38% off, and 10 of the 11 that are clearly not zero have the right sign. On those 13, BEB on G₀W₀'s levels is off by 22.7%, and misses the limits too. On 7 more (alcohols, oxides of nitrogen and C2H2), which are too few to judge, the two are off by 12.5% and 20.6%, or 16.1% and 19.5% with a rough value for SiMe4.", "The rates, and the cross sections away from the peak, aren't checked.", "On 240 measured photoelectron bands up to 20 eV, of 50 small closed-shell molecules with no metal (matched in order), G₀W₀ is off by a mean of 0.24 eV (1.6%) and at most 1.0 eV, which passes the limit of 3% that was set beforehand. On 58 measured first bands of closed shells, many with heavy atoms, G₀W₀ is off by a mean of 0.15 eV (1.3%) and at most 0.5 eV, which passes the limit of 3% that was set beforehand. Radicals' aren't checked.", "On 16 measured polarisabilities (of hydrides, halides, three metallocenes and OsO4), ωB97M-V is off by a mean of 0.31 Å³ (3.6%), which passes the limit of 6% that was set beforehand, as do its trends. It had no case like this one, so this counts as unchecked."], "vertical_ionisation_energy_eV": {"ωB97M-V": 9.23, "PBE0-D3(BJ)": 9.03, "r²SCAN-D4": 8.93, "B2GP-PLYP-D3(BJ)": 9.24, "CCSD(T)": 9.34}, "Hartree–Fock_orbitals_[binding_eV,kinetic_eV,electrons]": [[10.5, 40.3, 2, "moved to the ionisation energy"], [12.3, 25.9, 2], [12.6, 22.9, 2], [12.6, 31.1, 2], [13.1, 21.8, 2], [13.1, 28.6, 2], [13.3, 32.4, 2], [13.8, 29.8, 2], [14.1, 25.6, 2], [14.1, 28.2, 2], [14.5, 31.0, 2], [15.1, 25.6, 4], [16.0, 24.5, 2], [16.7, 26.6, 2], [17.3, 27.9, 2], [17.8, 29.9, 2], [20.7, 37.0, 2], [25.6, 34.7, 4], [28.1, 40.9, 2], [29.4, 14.4, 4], [32.3, 43.3, 2], [305.7, 435.9, 8], [422.9, 601.8, 2]], "BEB_cross_section_Å²": {"10 eV": 0.106, "12 eV": 0.392, "15 eV": 2.04, "20 eV": 6.86, "30 eV": 13.8, "50 eV": 19.7, "70 eV": 20.9, "100 eV": 20.3, "200 eV": 16.0, "500 eV": 9.27, "1000 eV": 5.59}, "its_peak": {"eV": 74, "Å²": 20.9}, "BEB_rate_coefficient_for_Maxwellian_electrons_m³_per_s": {"kT = 2 eV": {"value": 3.4e-16, "with_the_methods'_highest_and_lowest_ionisation_energies": [3.3e-16, 3.8e-16]}, "kT = 3 eV": {"value": 3.2e-15, "with_the_methods'_highest_and_lowest_ionisation_energies": [3.1e-15, 3.4e-15]}, "kT = 5 eV": {"value": 2.4e-14, "with_the_methods'_highest_and_lowest_ionisation_energies": [2.3e-14, 2.4e-14]}, "kT = 10 eV": {"value": 1.4e-13, "with_the_methods'_highest_and_lowest_ionisation_energies": [1.3e-13, 1.4e-13]}}, "on_G₀W₀'s_levels": {"G₀W₀_levels_[binding_eV,kinetic_eV,electrons,make-up]": [[9.5, 41.1, 2, "71% N 2p"], [11.7, 26.4, 2, "85% Cl 3p"], [11.8, 31.8, 2, "48% Cl 3p, 30% C 2p"], [12.0, 23.2, 2, "97% Cl 3p"], [12.4, 28.0, 6, "44% Cl 3p, 33% C 2p"], [13.0, 30.9, 2, "35% Cl 3p, 26% C 2p"], [13.4, 25.0, 2, "74% Cl 3p"], [13.4, 28.9, 2, "56% C 2p, 41% H 1s"], [13.6, 32.1, 2, "45% C 2p, 33% H 1s"], [14.2, 27.3, 2, "58% C 2p, 34% H 1s"], [14.4, 25.6, 2, "33% Cl 3p, 31% C 2p"], [15.0, 24.1, 2, "38% C 2p, 28% Cl 3p"], [15.5, 27.1, 2, "65% C 2p, 24% H 1s"], [16.1, 28.0, 2, "46% C 2p"], [16.5, 30.1, 2, "37% C 2p, 30% N 2p"], [18.8, 37.9, 2, "25% H 1s, 23% C 2p"], [22.6, 35.4, 4, "47% C 2s, 32% H 1s"], [24.4, 42.1, 2, "34% C 2s, 22% N 2s"], [25.0, 14.5, 4, "84% Cl 3s"], [27.6, 43.5, 2, "35% N 2s, 33% C 2s"], [279.8, 435.5, 8, "99% C 1s", "DFT's"], [391.8, 601.4, 2, "100% N 1s", "DFT's"]], "BEB_cross_section_Å²": {"10 eV": 0.0582, "12 eV": 0.366, "15 eV": 2.8, "20 eV": 8.33, "30 eV": 16.0, "50 eV": 22.1, "70 eV": 23.2, "100 eV": 22.4, "200 eV": 17.4, "500 eV": 10.1, "1000 eV": 6.05}, "its_peak": {"eV": 71, "Å²": 23.2}, "BEB_rate_coefficient_for_Maxwellian_electrons_m³_per_s": {"kT = 2 eV": 4.1e-16, "kT = 3 eV": 3.9e-15, "kT = 5 eV": 2.9e-14, "kT = 10 eV": 1.6e-13}, "agreement": "Its first level, at 9.53 eV, is 3% above ωB97M-V's vertical ionisation energy. Its peak is 11% above that on Hartree–Fock's levels, and its rate at kT = 3 eV is 23% above theirs."}, "in_ωB97M-V": {"dipole_moment_D": 2.75, "mean_polarisability_Å³": 16.2}, "atoms_in_ωB97X-D3(BJ)_Å": "Al 0.000 0.000 0.000; Cl 1.040 0.619 -1.701; Cl 0.391 1.025 1.770; C -1.603 -3.583 0.601; C -2.024 -2.106 0.627; C -1.953 -1.575 2.059; C -3.457 -1.965 0.093; N -1.113 -1.331 -0.227; H -2.280 -4.200 1.215; H -0.579 -3.698 0.987; H -1.627 -3.977 -0.428; H -0.934 -1.663 2.466; H -2.630 -2.146 2.712; H -2.250 -0.515 2.105; H -4.167 -2.552 0.697; H -3.521 -2.323 -0.948; H -3.772 -0.910 0.111; H -1.142 -1.670 -1.182", "run_times": ["ωB97X-D3(BJ) relaxations of a neutral species, with its vibrations, and its single points in four functionals and with spin–orbit coupling, and its ions at that structure, its Hartree–Fock orbitals and its dipole in small fields, in PySCF (18 atoms): 577 s on 8 vCPUs (AMD EPYC).", "ωB97X-D3(BJ) single points of a neutral and its cation, with the neutral's Hartree–Fock orbitals and G0W0 levels, in PySCF (18 atoms): 275 s on 8 vCPUs (AMD EPYC)."]}